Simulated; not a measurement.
{"title": "On bare amorphous Al₂O₃, one Al atom takes 1 CH₃COO", "sort": "removal by an acid", "process": "A model of a step in thermal atomic layer etching. Materials and reagents are varied systematically, so this pair needn't be a known or workable etch.", "surface": "bare amorphous Al₂O₃. The reacting atom is one of the top Al atoms, chosen for its low coordination. It starts with 3 O as neighbours.", "notation": "Each energy is that of its equation's right side less the left, so it's negative where energy is released. What isn't in square brackets is a gas.", "series": [{"series": "On oxides, a metal atom takes 1 CH₃COO", "what_changes": "the surface", "here": "bare amorphous Al₂O₃"}, {"series": "On bare amorphous Al₂O₃, one Al atom takes 1 of an anionic ligand", "what_changes": "the ligand", "here": "CH₃COO"}, {"series": "On bare amorphous Al₂O₃, one Al atom takes one CH₃COO after another", "what_changes": "their number", "here": 1}], "method": {"slab": "The slab was cut from a glass that the learned potential PET-MAD-S 1.6 quenched from the melt, and that r²SCAN+rVV10 relaxed to zero stress. Its lower part is held, and carries three split water molecules. That potential placed the water, and annealed the slab, and r²SCAN+rVV10 then chose among several forms. For this record DFT relaxed all but the 52 held atoms of the slab's 99 (Al₃₆H₆O₅₇), in a periodic cell of 10.36 by 10.70 Å at 90° (1.11 nm²) that is 30 Å high.", "dft": "Plane-wave PAW DFT in our DFT code, with a cutoff of 570 eV (around which the plane waves fade out), the Γ point alone, Gaussian smearing of 0.02 eV and a dipole correction. Each gas is one molecule in a box, at the same cutoff. Structures were converged on r²SCAN+rVV10's own forces, to 0.03 eV/Å unless a doubt says otherwise, by our optimiser, in which a learned potential only chooses the next point. Each energy is then a single point with a search for lower electronic states, magnetic ones included. The values in HSE06-D3(BJ), rev-vdW-DF2, RPBE and ωB97M-V are such single points on r²SCAN+rVV10's structures, and not those methods' own minima or saddles. RPBE has no dispersion term, so can put a state that dispersion binds, as it does a large adsorbed molecule, far too high.", "search": "Each changed surface was searched with the potential PET-MAD-S 1.6, learned from r²SCAN without spin, with D3(BJ) added, in 480 relaxations from random starts, short hot dynamics, ligands placed anew, hops of anions and hops of protons. Only forms in which every ligand is whole and bonded to the reacting atom, and no other metal atom has moved by over 1.6 Å, were counted. Those counts include a deeper search, from new starts and with more moves of anions, for the surface with 1 CH₃COO on its Al atom and 1 H on its O atoms. Molecules' shapes and spins were searched with the learned potential OrbMol-v2. DFT relaxed the lowest one or few of each, and its own lowest is given. A lower form may exist."}, "known_errors": ["This sort missed our check against whether acetylacetone etches oxide powders continuously, a little or not at all, which tests only an order. Over 9 cases, the energy of an atom's whole removal from one flat face in r²SCAN+rVV10 put 7 of 20 like pairs (35%) in the measured order, where the mark was 75% and chance gives 50%. So these energies alone don't tell which oxides an acid etches. No other acid was tested. Split afterwards, 4 of 6 pairs of one valence were right, but only 3 of the other 14. The likely reason is that these energies lack the entropy of the gas that is used up, and so favour a metal that takes more ligands.", "A search with twice the effort and another seed led DFT to a form of one of the changed surfaces over 0.1 eV lower in 11 of 46 repeated cases (by up to 1.33 eV). Those repeats were made without any deeper search. On halides, slabs with 1.5 to 2.1 times the atoms changed 12 cases' energies by 0.076 eV on average (2.1% of their mean size), and by at most 0.22. VASP, on the same structures and where it found the same total moments, changed 26 cases' energies by 0.035 eV on average (1.3% of their mean size), and by at most 0.18. A finer k-mesh changed 24 cases' energies by 0.007 eV on average (0.2% of their mean size), and by at most 0.08.", "With two or more ligands on the atom, one search alone can miss a far lower form. ", "Molecules and crystals passed our check of the changes between like cases, against measured or tabulated enthalpies, which include the vibrations that these energies lack. r²SCAN+rVV10's mean errors, with their shares of the enthalpies' mean size, were 0.17 eV (5%) for 19 sublimations of halides, 0.10 eV (9%) for 13 gaseous dimers and adducts, 0.31 eV (33%) for 9 gas reactions that each exchange two to four F for Cl (half of it from InF₃ alone) and 0.33 eV (35%) for 4 reactions that form gaseous acetylacetonates. In the first two groups its values mostly lie above the enthalpies. On r²SCAN+rVV10's structures the four shares were 4, 8, 50 and 52% in HSE06-D3(BJ); 11, 10, 39 and 46% in rev-vdW-DF2; 43, 42, 41 and 53% in RPBE; 4, 5, 35 and 24% in ωB97M-V.", "Energies are electronic ones, extrapolated to no smearing, with no zero-point, thermal or entropy terms and no spin–orbit coupling. They hold for this slab and coverage, and the slab's size wasn't varied for this case.", "These are differences between minima. No barrier was calculated, nor any decomposition of the ligands, and each gas is the one written molecule, though some would condense or form larger ones."], "doubts": ["This is one patch of 1.1 nm² of one glass, whose sites differ from each other and from other patches'."], "values": [{"quantity": "energy to take up the last ligand from its acid", "definition": "[the starting surface] + CH₃COOH → [the surface with 1 CH₃COO on its Al atom and 1 H on its O atoms]", "eV": {"r²SCAN+rVV10": -2.88, "HSE06-D3(BJ)": -2.79, "rev-vdW-DF2": -2.56, "RPBE": -1.78, "ωB97M-V": -2.83}, "agreement": "The 4 methods with dispersion agree on the sign, and span 0.32 eV, or 11% of r²SCAN+rVV10's value. RPBE, without dispersion, has the same sign as r²SCAN+rVV10."}], "states": {"about": "All of these are r²SCAN+rVV10's, unless a key names another method. An atom's number is its place in the cell, and a bonded neighbour is any atom within about 1.3 times the sum of the covalent radii. A slab's gap and edges are those of the whole thin slab at its k-points, surface states and underside included, so they aren't the material's own. The dipole is the whole cell's, and is positive where its positive end is on top. Numbers differ from state to state. Positions are those of the reacting atom, its ligands and their bonded neighbours, or of the atoms around a vacancy, with the vacuum along +z.", "each": [{"state": "the starting surface", "formula": "Al₃₆H₆O₅₇", "bonded_neighbours_Å": {"Al88": "O71 1.67, O82 1.67, O61 1.76"}, "bonds_that_tie_it_to_the_surface_Å": {"Al88": [1.67, 1.67, 1.76]}, "bader_charges_e": {"Al88": 2.54}, "gap_eV": {"r²SCAN+rVV10": 4.33, "HSE06-D3(BJ)": 5.39}, "band_edges_from_the_vacuum_eV": {"r²SCAN+rVV10": {"highest_filled": -7.2, "lowest_empty": -2.87}, "HSE06-D3(BJ)": {"highest_filled": -8.03, "lowest_empty": -2.64}}, "dipole_e_Å": -0.65, "positions_Å": "O61 0.70 5.59 14.79; O71 -1.60 6.80 16.09; O82 1.18 8.15 15.52; Al88 -0.02 6.99 15.59"}, {"state": "the surface with 1 CH₃COO on its Al atom and 1 H on its O atoms", "formula": "Al₃₆C₂H₁₀O₅₉", "other_starts_relaxed_by_dft_lie_higher_by_eV": [0.3, 0.31, 0.41], "bonded_neighbours_Å": {"Al88": "O82 1.71, O61 1.76, O71 1.79, O101 1.80", "H100": "O71 0.96"}, "bonds_that_tie_it_to_the_surface_Å": {"Al88": [1.71, 1.76, 1.79]}, "ligands'_bonds_to_metal_atoms_Å": ["CH₃COO: O101–Al88 1.80, O104–Al73 1.95"], "rise_from_its_starting_place_Å": 0.14, "bader_charges_e": {"Al88": 2.58, "O101": -1.4, "O104": -1.33, "sum over the ligands": -0.88}, "gap_eV": {"r²SCAN+rVV10": 4.2, "HSE06-D3(BJ)": 5.21}, "band_edges_from_the_vacuum_eV": {"r²SCAN+rVV10": {"highest_filled": -5.65, "lowest_empty": -1.46}, "HSE06-D3(BJ)": {"highest_filled": -6.45, "lowest_empty": -1.24}}, "dipole_e_Å": 0.37, "positions_Å": "O61 0.67 5.55 14.85; O71 -1.64 6.78 16.12; Al73 2.52 8.48 14.79; O82 0.71 8.28 14.83; Al88 0.10 6.96 15.73; H100 -2.09 7.58 16.40; O101 0.95 7.06 17.31; C102 1.99 7.77 17.58; C103 2.41 7.80 19.01; O104 2.65 8.41 16.73; H105 1.55 8.02 19.64; H106 2.76 6.80 19.28; H107 3.20 8.53 19.17"}, {"state": "CH₃COOH", "formula": "C₂H₄O₂", "bonded_neighbours_Å": {"H1": "O2 0.97"}, "bader_charges_e": {"H1": 0.59, "O5": -1.23}}]}, "run_times": ["r²SCAN+rVV10 relaxation in our DFT code, with the learned potential PET-MAD choosing the steps, 5 runs (99 to 107 atoms): 65 to 171 s each on 16 vCPUs (AMD EPYC, Intel Xeon).", "r²SCAN+rVV10 single point in our DFT code, with a search for lower electronic states, 5 runs (99 to 107 atoms): 43 to 77 s each on 16 vCPUs (AMD EPYC, Intel Xeon).", "search for low forms with the learned potential PET-MAD and D3(BJ), 4 runs (101 to 107 atoms): 1,501 to 3,011 s each on 16 vCPUs (AMD EPYC).", "search for low forms with the learned potential PET-MAD and D3(BJ), 2 runs (99 atoms): 2,168 to 2,262 s each on 32 vCPUs (AMD EPYC).", "rev-vdW-DF2 single point in our DFT code, with a search for lower electronic states, 2 runs (99 to 107 atoms): 41 to 97 s each on 16 vCPUs (AMD EPYC, Intel Xeon).", "RPBE single point in our DFT code, with a search for lower electronic states, 2 runs (99 to 107 atoms): 36 to 49 s each on 16 vCPUs (AMD EPYC, Intel Xeon).", "HSE06-D3(BJ) single point in our DFT code, with a search for lower electronic states (99 atoms): 18 s on one H200.", "ωB97M-V single point in our DFT code, with a search for lower electronic states (99 atoms): 24 s on one H200.", "HSE06-D3(BJ) single point in our DFT code, with a search for lower electronic states (107 atoms): 171 s on 16 vCPUs (AMD EPYC).", "ωB97M-V single point in our DFT code, with a search for lower electronic states (107 atoms): 438 s on 16 vCPUs (AMD EPYC).", "search for a molecule's low forms with the learned potential OrbMol-v2 (8 atoms): 14 s on 8 vCPUs (Intel Xeon).", "r²SCAN+rVV10 relaxation of a molecule in our DFT code, with the learned potential OrbMol-v2 choosing the steps (8 atoms): 18 s on 16 vCPUs (AMD EPYC).", "r²SCAN+rVV10 single point of a molecule in our DFT code, with a search for lower electronic states (8 atoms): 40 s on 8 vCPUs (AMD EPYC).", "rev-vdW-DF2 single point of a molecule in our DFT code, with a search for lower electronic states (8 atoms): 25 s on 8 vCPUs (AMD EPYC).", "RPBE single point of a molecule in our DFT code, with a search for lower electronic states (8 atoms): 12 s on 8 vCPUs (AMD EPYC).", "HSE06-D3(BJ) single point of a molecule in our DFT code, with a search for lower electronic states (8 atoms): 28 s on 8 vCPUs (AMD EPYC).", "ωB97M-V single point of a molecule in our DFT code, with a search for lower electronic states (8 atoms): 117 s on 8 vCPUs (AMD EPYC)."]}